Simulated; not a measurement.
{"formula": "Ba3LaBiS6", "space_group": "R-3c", "property": "lattice thermal conductivity", "of": {"temperature_K": 600}, "method": {"name": "the phonons' Boltzmann equation with three-phonon, four-phonon and isotope scattering, and wave-like tunnelling between branches, on forces from r²SCAN+rVV10", "program": "The DFT code, phono3py 4.13 and FourPhonon 1.3, with our own scripts for the force constants", "known_error": "In our test of r²SCAN near 300 K on 7 crystals with such strongly damped phonons, it was typically a factor of 1.4 from the measured value, and mostly too low."}, "notes": ["The crystal is taken as perfectly ordered, and any mixing of its elements on one kind of site, as in a solid solution, would usually lower the conductivity, and greatly if their masses differ widely.", "The conductivity is a mean over directions, for the perfect lattice as it is at 0 K, whether or not that survives to this temperature.", "The force constants were fitted to the forces in 64 randomly displaced supercells, with Born charges found by perturbation theory with r²SCAN.", "The strongest bonds set the cubic forces' share, which says little of a loosely held atom.", "The carriers' medians are weighted by the heat that each mode carries, and that of the free path needn't be the product of the other two. These medians follow whichever modes still carry the heat, so more scattering can raise them.", "Branches are counted from the lowest at each wavevector.", "The phonons' mesh has 375 wavevectors, and a listed mode's share of the heat is that of all its equivalent wavevectors together. The modes nearest Γ also stand for the longer waves that the mesh misses, so their shares, and those of the lowest frequencies, depend on the mesh.", "Tunnelling between branches is in the conductivity, and is left out of the shares of the heat and of the medians.", "Wavevectors q are in the reciprocal axes of the conventional cell.", "The vibrations are calculated without spin–orbit coupling, which can shift them with such heavy atoms.", "The remaining notes are on the crystal's structure and ground state.", "Without spin–orbit coupling, the gap in r²SCAN+rVV10 of a compound of Pb, Bi or Po can be far wider than the real one, as it is in PbTe and Bi₂Te₃.", "With spin–orbit coupling a gap in r²SCAN+rVV10 is usually too narrow, so it needn't be nearer the real one than the gap without."], "caution": "Some of these results are doubtful; see the notes after them.", "structure": {"cell": {"a": 12.252, "c": 14.537}, "sites": [["Ba", "18e", 0.3806, 0, 0.25], ["La", "6a", 0, 0, 0.25], ["Bi", "6b", 0, 0, 0], ["S", "36f", 0.0273, 0.1911, 0.3822]], "relaxed_in": "r²SCAN+rVV10", "starting_structure": "a guess, made by putting other elements into another crystal's structure, and relaxing or resizing it with learned potentials"}, "values": {"conductivity_W_per_m_K": 0.81, "conductivity_by_axis_W_per_m_K": {"a": 0.7, "b": 0.7, "c": 1.0}, "isotopically_pure_conductivity_W_per_m_K": 0.81, "conductivity_in_100_nm_grains_W_per_m_K": 0.72, "conductivity_by_axis_within_one_100_nm_grain_W_per_m_K": {"a": 0.63, "b": 0.63, "c": 0.9}, "frequency_below_which_heat_is_carried_in_100_nm_grains_cm-1": {"50%": 41, "90%": 127}, "percent_of_heat_by_the_lowest_three_branches_in_100_nm_grains": 65, "lattice_thermal_diffusivity_mm2_per_s": 0.57, "isochoric_heat_capacity_MJ_per_m3_K": 1.43, "heat_carriers": {"median_free_path_nm": 10, "median_speed_km_per_s": 2.1, "median_lifetime_ps": 4.5, "percent_of_heat_capacity_that_carries_half_the_heat": 0.64}, "frequency_below_which_heat_is_carried_cm-1": {"50%": 34, "90%": 113}, "percent_of_heat_by_frequency_cm-1": {"0 to 20": 19, "20 to 40": 37, "40 to 60": 22, "60 to 80": 5, "80 to 100": 6, "100 to 120": 2, "120 to 140": 2, "140 to 160": 1, "160 to 180": 1, "over 180": 5}, "percent_of_heat_by_branch": {"1": 19, "2": 23, "3": 28, "4": 4, "5": 3, "6": 2, "7 to 66": 21}, "modes_that_carry_the_most_heat": [{"branch": 3, "at": "q = (1/5, 0, 0)", "equivalent_wavevectors": 6, "frequency_cm-1": 25, "speed_km_per_s": 3.8, "lifetime_ps": 10, "percent_of_heat": 5.9}, {"branch": 3, "at": "q = (0, 0, 1/5)", "equivalent_wavevectors": 2, "frequency_cm-1": 20, "speed_km_per_s": 4.3, "lifetime_ps": 28, "percent_of_heat": 4.9}, {"branch": 2, "at": "q = (1/5, 0, 0)", "equivalent_wavevectors": 6, "frequency_cm-1": 15, "speed_km_per_s": 2.3, "lifetime_ps": 17, "percent_of_heat": 3.6}, {"branch": 1, "at": "q = (1/5, 0, 0)", "equivalent_wavevectors": 6, "frequency_cm-1": 13, "speed_km_per_s": 2.1, "lifetime_ps": 18, "percent_of_heat": 3.2}, {"branch": 3, "at": "q = (1/5, 0, 1/5)", "equivalent_wavevectors": 6, "frequency_cm-1": 32, "speed_km_per_s": 3.9, "lifetime_ps": 6.6, "percent_of_heat": 3.1}, {"branch": 3, "at": "q = (0, 1/5, 1/5)", "equivalent_wavevectors": 6, "frequency_cm-1": 31, "speed_km_per_s": 3.8, "lifetime_ps": 6.7, "percent_of_heat": 3.1}, {"branch": 2, "at": "q = (0, 1/5, 1/5)", "equivalent_wavevectors": 6, "frequency_cm-1": 19, "speed_km_per_s": 2.4, "lifetime_ps": 15, "percent_of_heat": 2.7}, {"branch": 2, "at": "q = (1/5, 0, 1/5)", "equivalent_wavevectors": 6, "frequency_cm-1": 18, "speed_km_per_s": 2.3, "lifetime_ps": 16, "percent_of_heat": 2.5}], "heat_capacity_weighted_anharmonic_linewidth_percent_of_frequency": 7.2, "cubic_forces_at_classical_thermal_displacements_percent_of_harmonic": 25, "four_phonon_percent_of_heat_carrying_phonons_scattering": 9, "tunnelling_percent_of_conductivity": 34}, "ground_state": {"method": "r²SCAN+rVV10", "program": "dft", "energy_above_hull_meV_per_atom": 0, "magnetic_order": "none"}, "notes_on_the_results": {"notes": ["The conductivity would be 7% higher without four-phonon scattering, and unchanged in the relaxation-time approximation.", "Our own correction for the longest sound waves, which phono3py's mesh samples poorly, gives 9% of the conductivity.", "The grains' walls are taken to scatter every phonon. The conductivity in grains includes 0.27 W/(m K) of tunnelling, which was calculated again with the walls' scattering added to the modes' widths. The values by axis within one grain include tunnelling.", "Tunnelling isn't calculated again for the mean values without four-phonon scattering and with one isotope of each element, but is held at 0.27 W/(m K).", "By the fitted force constants, the lowest optical mode at Γ is 58 cm⁻¹, with 48% of its kinetic energy on La, 35% on Ba and 17% on S; and the lowest mode of the waves that double the cell, at q = (1/2, 0, 1/2), is 38 cm⁻¹, moving the atoms mostly perpendicular to c, with 42% of its kinetic energy on Ba, 21% on Bi, 19% on S and 18% on La. Under 40 cm⁻¹ the fit can be off by tens of cm⁻¹, and can hide a weak instability. A mode can be low because its atoms are heavy, so these shares needn't show which atom is held most loosely.", "At 600 K its phonons are strongly damped. Heat then also shifts their frequencies, which is left out, and can change the value by a third or more.", "A separate calculation of its harmonic spectrum, by frozen waves, found no imaginary mode at its own wavevectors."]}, "run_times": {"this_property": ["Drawing of randomly displaced supercells: 2 s on 4 vCPUs (AMD EPYC).", "r²SCAN+rVV10 single point, 68 runs: from 13 s (66 atoms, 4 k-points) to 62 s (110 atoms, 2×2×2 k-mesh) on 16 vCPUs (AMD EPYC), summing to 29 min.", "r²SCAN DFPT permittivity and Born charges with their ground state (22 atoms, 32 k-points, further k-points of its own for the field's response): 46 s on 16 vCPUs (AMD EPYC).", "phono3py and FourPhonon, phonon Boltzmann transport with three-phonon scattering and randomly sampled four-phonon processes, after a fit of force constants to given forces (22 atoms, 375 three-phonon q-points): 7.9 min on 16 vCPUs (AMD EPYC).", "Together these used 10 vCPU-hours."]}}